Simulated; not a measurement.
{"material": "an amorphous solid of 13.0% La₂O₃, 24.0% B₂O₃, 10.0% SiO₂, 53.0% MgO by moles", "nominal_atomic_percent": {"B": 14.95, "La": 8.1, "Mg": 16.51, "O": 57.32, "Si": 3.12}, "how_its_cells_were_made": "The learned potential PET-MAD-S 1.6 cooled 6 melts of about 98 atoms (starting temperature 2900 to 4400 K) at 79 to 120 K/ps, with its pressure corrected to DFT's, to 45% of their starting temperature, and then to 300 K in a few ps. VASP, in r²SCAN+rVV10 without spin, then relaxed each glass's atoms and volume at 0 K. Springs kept the hot anions from pairing. So fast a quench leaves more disorder than a real glass has, and the composition may really crystallise or unmix.", "cell": "Number 6 of 6. One cell's values scatter about the glass's.", "atoms_in_the_cell": {"B": 14, "La": 8, "Mg": 16, "O": 55, "Si": 3}, "structure": {"method": "A learned potential's quench, last relaxed in r²SCAN+rVV10 by our DFT code.", "cubic_cell_side_angstrom": 10.544, "positions_angstrom": {"B": [[1.44, 4.01, 9.41], [2.18, 7.35, 8.93], [10.48, 6.69, 9.82], [8.14, 4.99, 7.74], [10.27, 3.56, 7.7], [9.45, 9.44, 5.32], [1.78, 0.51, 9.79], [6.16, 0.21, 3.43], [7.28, 1.89, 10.18], [6.33, 6.72, 3.1], [2.23, 10.51, 5.4], [8.72, 8.25, 9.21], [4.32, 6.26, 6.28], [3.31, 3.75, 1.84]], "La": [[3.97, 9.47, 8.01], [7.6, 5.2, 0.66], [4.97, 7.73, 0.75], [8.65, 5.32, 4.88], [5.12, 3.89, 9.18], [1.13, 9.81, 2.64], [4.22, 0.9, 1.01], [6.73, 0.93, 6.37]], "Mg": [[7.98, 8.42, 3.76], [4.21, 8.97, 3.91], [8.91, 7.8, 1.3], [6.97, 10.07, 9.34], [1.43, 5.69, 1.22], [8.53, 0.32, 1.94], [6.78, 7.79, 6.46], [9.92, 0.03, 10.14], [0.79, 2.6, 1.46], [10.54, 1.32, 5.77], [1.96, 7.44, 5.74], [6.02, 3.32, 2.85], [0.17, 9.01, 7.83], [2.38, 2.2, 7.48], [4.28, 5.58, 3.56], [1.6, 3.59, 4.17]], "O": [[3.42, 6.26, 5.24], [0.26, 2.34, 7.42], [4.84, 3.81, 4.4], [1.01, 10.15, 9.13], [6.65, 1.64, 8.98], [7.61, 4.58, 8.89], [5.58, 5.72, 10.34], [6.17, 5.32, 2.7], [10.35, 9.94, 6.24], [1.33, 6.63, 9.79], [10.33, 3.11, 4.7], [6.91, 6.9, 4.45], [3.51, 9.65, 2.17], [5.53, 10.33, 4.6], [0.31, 4.38, 8.63], [7.75, 7.9, 10.05], [7.98, 3.47, 3.44], [9.75, 9.51, 1.2], [4.66, 5.0, 6.79], [2.62, 3.7, 8.82], [9.31, 6.86, 3.07], [9.83, 7.42, 8.84], [9.1, 4.09, 7.1], [2.57, 9.19, 5.0], [8.17, 0.91, 0.07], [3.17, 5.11, 2.02], [4.92, 2.48, 6.83], [4.97, 7.37, 3.12], [0.39, 6.6, 5.03], [2.6, 0.4, 6.64], [9.74, 9.43, 3.98], [2.45, 2.84, 2.48], [8.59, 1.32, 4.91], [2.65, 3.38, 5.83], [9.91, 6.27, 0.41], [8.23, 8.93, 5.71], [0.57, 4.96, 2.96], [9.81, 1.74, 2.48], [6.91, 2.93, 0.44], [8.88, 9.52, 8.73], [7.8, 6.07, 6.98], [1.8, 7.78, 7.68], [6.23, 9.63, 7.52], [3.35, 7.7, 9.47], [1.52, 0.76, 4.54], [5.23, 9.8, 10.2], [7.1, 7.39, 2.02], [1.25, 0.94, 0.48], [5.81, 1.38, 2.81], [4.84, 7.41, 6.77], [7.12, 9.97, 2.87], [1.33, 7.4, 2.49], [2.98, 0.94, 9.32], [4.38, 3.27, 1.13], [1.21, 3.99, 0.21]], "Si": [[9.15, 2.41, 3.83], [0.33, 6.51, 3.41], [4.24, 3.62, 5.88]]}}, "density": {"method": "The volume that VASP's r²SCAN+rVV10 gave after the learned potential's quench.", "known_error": "It was 4% from the measured density (root mean square) in 45 oxide glasses and dense films.", "g_per_cm3": 3.71}, "thermal_conductivity": {"method": "Calculated by the harmonic theory of Allen and Feldman, in r²SCAN+rVV10 without spin, by our plane-wave PAW DFT code. That relaxed the cell's atoms again at its volume, to 0.003 eV/Å, and found its force constants by perturbation theory, at 500 eV and Γ. They were interpolated to 4×4×4 wavevectors, with the long-ranged forces of the Born charges. A mode's diffusivity sums its couplings to the others by the heat flux, and we gave that sum's delta function a Gaussian's standard deviation of 1.4 meV, which is four spacings of the lower half of the modes. The modes have Bose–Einstein statistics, and the structure is frozen at every temperature. Anharmonicity, the long free paths of sound waves, any electrons' heat and a film's interfaces are left out.", "known_error": "It usually reads low, and it failed its check on films. For about 55 bulk oxide glasses at room temperature, it gave a median 0.8 of the measured value, and 0.65 to 1.1 for eight in ten. About a quarter of those were measured as diffusivities, which we multiplied by our own heat capacities. For 19 oxide and nitride films the median was 0.8 too, but that range was 0.5 to 1.6, and it predicted the changes between one laboratory's films no better than assuming none. In–Zn and In–Ga–Zn oxides read 0.45 to 0.75, and no oxide of Hf or Zr could be checked. Other temperatures are nearly unchecked, and the cold values can be much lower still, as Si₃N₄'s was at 100 K.", "cautions": ["Some of these results are doubtful; see the notes after them."], "at_300_k_w_per_m_k": 0.756, "along_x_y_and_z_at_300_k_w_per_m_k": [0.739, 0.789, 0.741], "by_temperature_w_per_m_k": {"100 K": 0.419, "150 K": 0.562, "200 K": 0.654, "250 K": 0.715, "300 K": 0.756, "400 K": 0.809, "500 K": 0.841, "600 K": 0.861}, "notes_on_the_results": {"cautions": ["In this cell, some interpolated modes away from Γ are imaginary, and are left out."]}}, "dielectric_response": {"method": "Perturbation theory in r²SCAN+rVV10 by our DFT code, on a shifted 2×2×2 mesh, with the ions' part from the harmonic modes at Γ. One soft mode can dominate that part in a cell.", "known_error": "These weren't themselves checked against measurements. In 356 oxide cells both constants were a median 2% above those of a method in VASP, whose static constant erred by about 25% against measured oxides. That one was 1.6 to 1.8 times too high for five of nine films with much La or Zr, and only 0.4 to 0.6 of the four highest measured constants, those of Nb₂O₅, SrTa₂O₆, LaLuO₃ and a bismuth borate.", "electronic_dielectric_constant": 2.96, "static_dielectric_constant": 34.8, "mean_born_charges_e": {"B": 2.11, "La": 3.9, "Mg": 2.05, "O": -1.86, "Si": 2.91}}, "run_times": ["r²SCAN+rVV10 relaxation, perturbation theory with a field and Allen–Feldman sums in our DFT code (96 atoms): 440 s on 16 vCPUs (AMD EPYC)."]}